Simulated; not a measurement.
{"formula": "Ra2CaNpO6", "space_group": "C2/m", "property": "altermagnetism and spin splitting", "method": {"name": "r²SCAN+U (U = 1 eV on Np)", "program": "dft", "known_error": "Its classing of a given order agreed with a second analysis for all 137 antiferromagnets in our tests, so it is as sure as the calculated order and structure."}, "notes": ["These values belong to the calculated collinear order, which may well not be the real one, and another order would have others.", "The values leave out spin–orbit coupling.", "The remaining notes are on the crystal's structure and ground state.", "Nearly all the compounds of Ra from which the hull is built are copies of like elements' compounds, so a missing competing phase is likelier than usual.", "The moments on neptunium are the spins alone, without the orbital moment, which opposes the spin and is usually as large or larger. The real moments on neptunium, and their order, may be quite different, or they may vanish.", "With spin–orbit coupling a gap in r²SCAN+U is usually too narrow, so it needn't be nearer the real one than the gap without.", "r²SCAN+U can choose the wrong magnetic order, or give one to a crystal that really has none."], "values": {"is_altermagnet": false, "largest_spin_moment_within_a_sphere_μB": 1.05}, "structure": {"cell": {"a": 10.71, "b": 6.178, "c": 6.208, "beta": 125.39}, "sites": [["Ra", "4i", 0.25, 0, 0.7489], ["Ca", "2a", 0, 0, 0], ["Np", "2d", 0, 0.5, 0.5], ["O", "4i", 0.2645, 0, 0.2265], ["O", "8j", 0.0196, 0.2637, 0.2846]], "relaxed_in": "r²SCAN+U (U = 1 eV on Np)", "starting_structure": "a guess, made by putting other elements into another crystal's structure, with its cell estimated from like compounds, by learned potentials and a fit to DFT's volumes"}, "ground_state": {"method": "r²SCAN+U", "program": "dft", "energy_above_hull_meV_per_atom": 0, "magnetic_order": "antiferromagnetic"}, "notes_on_the_results": {"notes": ["In the calculated order, spins are opposed in 2/5 of the Np–Np pairs at 6.18 Å and in all at 6.21 Å. The real crystal's pattern can be another.", "It isn't an altermagnet, since a translation takes one spin's atoms to the other's, which makes the two spins' bands the same at every k-point. None of the orders that were searched is one.", "The remaining notes are on the crystal's structure and ground state.", "The crystal's relaxation began in space group P2_1/c with 20 atoms in the primitive cell, and ended within 0.03 Å of the higher symmetry of space group C2/m."]}}